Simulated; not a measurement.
{"subject": "A step of wet etching: the In–P bond of In(OH)₂(H₂O)–PH₂, attacked in water by HF, with 6 further water molecules", "context": "The cluster is a free molecule that stands for one site of InP, with no lattice to hold it. A metal starts with at most four neighbours here, fewer than it has in many solids, and so may react far more easily than its film. Its levels include its uptake of water, which is taken to be fast, so they aren't like for like with a nonmetal's. It can take up only the case's own few waters, which it shares with any second metal, so it may still have too few. The etchant is met in dilute HF. Clusters and etchants are crossed systematically, so this needn't be a workable etch, and one step's rate isn't a film's etch rate.", "cluster_smiles": "[OH][In:1]([OH])(<-[OH2])[PH2:2]", "etchant_smiles": "[FH:3]", "numbered_atoms": "1 is the centre, 2 leaves it, and 3 or an atom like it attacks. Protons on N, O, S and halogens are free to move, so the names are of the starting forms.", "total_charge": 0, "method": {"search": "A learned potential (OrbMol-v2), with a correction for the solvent that we fitted to DFT, searched at random for the complexes, intermediates and saddles, with protons passing directly or by way of the other molecules. It kept only paths on which the named etchant breaks the named bond, though a water may bind the centre too, and which leave the cluster's other bonds whole. So an attack by another of the molecules, on another bond or on a capping group may be faster. Most of that search ran on a quicker network that we taught to copy the potential, which then refined the lowest. A second search tried more of the waters on each metal, and other ways of sharing them and their protons, at the minima and saddles of the likelier paths, and a third did so again at those that then seemed to decide the barrier. DFT converged those that seemed clearly lower, and ωB97M-V chose among them. B3LYP-D4 binds each of a metal's ligands about 10 kJ/mol more weakly than ωB97M-V. That, and its liking for H₃O⁺, were then allowed for in choosing those forms, the paths and the side wells. All structures are closed shells, so no path by way of radicals, or of the solid's own electrons and holes, was searched.", "structures_and_vibrations": "B3LYP-D4 in PySCF, in a C-PCM continuum of water with SMD's radii (but at least 2 Å for metals), then converged the lowest candidates, followed each saddle downhill to both its ends by relaxations in short steps, and gave the vibrations, by differences of its forces. Its basis is def2-SVP on H to F, and def2-TZVP on heavier atoms without the main groups' f functions, with diffuse functions on N, chalcogens and halogens. Every structure, vibration and energy here is from DFT or beyond. ", "energies": "Final energies are single points by PySCF, in the def2-TZVPD basis with density fitting, in SMD's continuum of water at 25 °C, with SMD18's radii for Br and I and at least 2 Å for each metal. Elements past Kr have def2's scalar-relativistic core potentials, and there is no other relativity, no spin–orbit coupling and no counterpoise correction. The second continuum is C-PCM, with 1.2 times the van der Waals radii (1.32 Å for H, and at least 2.4 Å for metals) and no surface tensions. The values in a vacuum are on the same structures. There most ions with two or more negative charges don't bind their last electrons, which only the basis holds in. CCSD(T) is a composite estimate of its basis limit in a vacuum, with ωB97M-V's solvation energy added: Hartree–Fock in quadruple zeta, MP2's correlation extrapolated from triple and quadruple zeta (both by PySCF), and Psi4's DLPNO-CCSD(T) less its local MP2 in triple zeta, with its normal cut-offs, but for a tight one on pairs and looser ones on triples. The bases are jun-cc-pV(n+d)Z for H, B to F and Al to Cl, cc-pwCVnZ for the d block, and aug-cc-pwCVnZ less its highest diffuse shell for the heavier p block, with core potentials from Cu on. The d block's outer cores and the heavier p block's d shells are correlated, and other cores are frozen. On 14 small reactions of ours, the local approximation was 0.014 eV (0.6% of their mean size) from canonical CCSD(T) on average, and at most 0.04 eV (3%), and bound every complex a little too weakly.", "charges_and_bond_orders": "Charges, Wiberg's bond orders (both in intrinsic atomic orbitals) and frontier levels are ωB97M-V's in SMD. Atoms are numbered by their lines in that point's own structure, and angles are in degrees.", "free_energies": "A free energy adds to each method's energy the zero-point and thermal terms of a rigid rotor and harmonic oscillator, with Grimme's free-rotor entropy for soft modes, at 1 mol/L. Each state is the lowest arrangement that was found for it, with no symmetry number or entropy of conformers, so values are for one bond. Changes of conformer and of hydrogen bonds, the moves of protons away from an intermediate's centre or within the reactants' and products' complexes, and a metal's uptake of water are all taken to be fast.", "barriers_and_rates": "The barrier is the largest rise in free energy along the path, from the separate reactants, their complex, or any intermediate that is reached before that rise's top. B3LYP-D4, with estimated thermal terms, judges which minima off the path are so reached. But where such a minimum seemed deep enough to raise the barrier, and its way in lay within about 30 kJ/mol of that top, ωB97M-V at 25 °C settles it for all methods. Every method's barrier is along the path that is lowest by ωB97M-V, which needn't be its own lowest. Rates are Eyring's, with no tunnelling or recrossing. The continuum is that of pure water at 25 °C at every temperature, which is a rough stand-in for a hot or concentrated bath, and its own entropy is counted in the energy. Bringing molecules together costs a gas's entropy here, so a barrier from the separate reactants probably grows too fast with temperature, by roughly 15 kJ/mol in 100 K, and these rates give no reliable activation energy."}, "known_errors": "These calculations missed their check against measurements, in every method. On 31 measured rates of molecules in water, ωB97M-V's barriers are 13 kJ/mol (17%) off on average, which is over a hundredfold in rate. It orders 49 of 53 clearly different pairs of molecules' rates rightly, but its differences are about as far off as the measured ones are large. Against 19 etch rates of Si, Ge and their compounds, each taken as one site's barrier, it's 27 kJ/mol (30%) off, and orders only 16 of 21 clear pairs rightly, so it doesn't predict selectivities. Its 22 activation energies are 30 kJ/mol (51%) too low on average. No molecule tested an oxidation, fluoride's attack on Si, or any bond of Si or Ge but Si–O, and nothing tested HfO₂, ZrO₂, a low-k film or any III–V compound but AlN. For metals, ωB97M-V's barriers are 15 kJ/mol (29%) too low on average for eight exchanges on dissolved Al and Ga. Against nine etch rates of metals' oxides they are 44 (54%) too low, and order only 8 of 14 clear pairs rightly. In our own tests, three new searches in place of the one, with an earlier and less thorough way of following them up, moved 102 barriers by 4 kJ/mol (6%) on average, 13 of them by over 10, and by at most 26. Converging and vibrating the structures again in a triple-zeta basis on every atom moved 21 smaller cases' barriers by 1.2 kJ/mol (1.4%) on average, and by at most 4. The forces leave out the grid's response. Adding it, on a finer grid, moved 34 structures' free energies by 0.3 kJ/mol on average (0.4% of a typical barrier), and by at most 3.", "separate_reactants": {"about": "The zero of every level is the cluster alone at 1 mol/L, and the etchant together with its waters at 1 mol/L, each in the continuum. Its metal has taken up no more water there, so the other levels include any that it then binds.", "cluster": {"centre": "In2", "centre's_charge": 1.38, "centre's_neighbours": [{"atoms": "In2–P5", "group": "PH₂, which leaves", "length_ang": 2.504, "bond_order": 0.9, "charge": -0.27}, {"atoms": "In2–O1", "group": "OH", "length_ang": 2.073, "bond_order": 0.56, "charge": -1.01, "hydrogen_bonds_accepted": 0, "angle_from_the_leaving_atom": 126}, {"atoms": "In2–O3", "group": "OH", "length_ang": 2.071, "bond_order": 0.56, "charge": -1.01, "hydrogen_bonds_accepted": 0, "angle_from_the_leaving_atom": 129}, {"atoms": "In2–O4", "group": "OH₂", "length_ang": 2.327, "bond_order": 0.24, "charge": -0.73, "hydrogen_bonds_accepted": 0, "angle_from_the_leaving_atom": 102}], "highest_filled_eV": -9.118, "lowest_empty_eV": 0.24}, "etchant_with_its_waters": {"molecules": "HF + 6 H₂O", "highest_filled_eV": -11.589}}, "mechanism": "binding first: the metal takes a new group, beside its waters or in place of one, and the bond breaks afterwards", "lowest_path_found": [{"point": "the reactants' complex", "molecules": "InH₉PO₄⁺ + F⁻ + 5 H₂O", "free_energy_at_25_C_kJ_per_mol": {"ωB97M-V": -37.0, "PBE0-D3(BJ)": -35.7, "r²SCAN-D4": -44.0, "LC-ωPBE-D3(BJ)": -33.3, "ωB97M-V in C-PCM": -46.9}, "energy_without_thermal_terms_by_ωB97M-V_kJ_per_mol": -117.3, "centre": "In2", "centre's_charge": 1.34, "centre's_neighbours": [{"atoms": "In2–P5", "group": "PH₂, which leaves", "length_ang": 2.503, "bond_order": 0.93, "charge": -0.26}, {"atoms": "In2–O1", "group": "OH₂", "length_ang": 2.271, "bond_order": 0.3, "charge": -0.77, "hydrogen_bonds_accepted": 0, "angle_from_the_leaving_atom": 99}, {"atoms": "In2–O3", "group": "OH", "length_ang": 2.081, "bond_order": 0.53, "charge": -0.93, "hydrogen_bonds_accepted": 1, "angle_from_the_leaving_atom": 138}, {"atoms": "In2–O4", "group": "OH₂", "length_ang": 2.19, "bond_order": 0.35, "charge": -0.77, "hydrogen_bonds_accepted": 0, "angle_from_the_leaving_atom": 114}, {"atoms": "In2–O11", "group": "OH₂", "length_ang": 2.451, "bond_order": 0.2, "charge": -0.73, "hydrogen_bonds_accepted": 0, "angle_from_the_leaving_atom": 93}]}, {"point": "saddle 1", "what": "Between the two ends of its descents, H19 moves from F6 to P5.", "unstable_mode_per_cm": "735i", "that_mode_mostly_changes": ["F6–H19", "P5–H19"], "free_energy_at_25_C_kJ_per_mol": {"ωB97M-V": 38.4, "PBE0-D3(BJ)": 33.7, "r²SCAN-D4": 20.4, "LC-ωPBE-D3(BJ)": 26.9, "ωB97M-V in C-PCM": 33.6}, "energy_without_thermal_terms_by_ωB97M-V_kJ_per_mol": -33.9, "centre": "In2", "centre's_charge": 1.42, "centre's_neighbours": [{"atoms": "In2–P5", "group": "PH₃, which leaves", "length_ang": 2.531, "bond_order": 0.73, "charge": 0.0}, {"atoms": "In2–O1", "group": "OH", "length_ang": 2.074, "bond_order": 0.56, "charge": -0.94, "hydrogen_bonds_accepted": 1, "angle_from_the_leaving_atom": 133}, {"atoms": "In2–O3", "group": "OH", "length_ang": 2.102, "bond_order": 0.48, "charge": -0.9, "hydrogen_bonds_accepted": 2, "angle_from_the_leaving_atom": 113}, {"atoms": "In2–O4", "group": "OH₂", "length_ang": 2.327, "bond_order": 0.26, "charge": -0.74, "hydrogen_bonds_accepted": 0, "angle_from_the_leaving_atom": 93}, {"atoms": "In2–O10", "group": "OH₂", "length_ang": 2.305, "bond_order": 0.27, "charge": -0.76, "hydrogen_bonds_accepted": 0, "angle_from_the_leaving_atom": 87}], "other_changing_bonds": [{"atoms": "P5–H19", "length_ang": 1.595, "bond_order": 0.65}, {"atoms": "F6–H19", "length_ang": 1.281, "bond_order": 0.28}]}, {"point": "intermediate 1", "what": "an intermediate with the bond whole, and no new group other than water on the metal", "molecules": "InH₁₁PO₅⁺ + F⁻ + 4 H₂O", "free_energy_at_25_C_kJ_per_mol": {"ωB97M-V": -0.3, "PBE0-D3(BJ)": 10.7, "r²SCAN-D4": -13.3, "LC-ωPBE-D3(BJ)": -4.4, "ωB97M-V in C-PCM": -8.9}, "energy_without_thermal_terms_by_ωB97M-V_kJ_per_mol": -84.8, "centre": "In2", "centre's_charge": 1.46, "centre's_neighbours": [{"atoms": "In2–P5", "group": "PH₃, which leaves", "length_ang": 2.728, "bond_order": 0.47, "charge": 0.21}, {"atoms": "In2–O1", "group": "OH₂", "length_ang": 2.269, "bond_order": 0.29, "charge": -0.75, "hydrogen_bonds_accepted": 0, "angle_from_the_leaving_atom": 177}, {"atoms": "In2–O3", "group": "OH", "length_ang": 2.122, "bond_order": 0.47, "charge": -0.9, "hydrogen_bonds_accepted": 2, "angle_from_the_leaving_atom": 91}, {"atoms": "In2–O4", "group": "OH₂", "length_ang": 2.308, "bond_order": 0.26, "charge": -0.74, "hydrogen_bonds_accepted": 0, "angle_from_the_leaving_atom": 90}, {"atoms": "In2–O8", "group": "OH", "length_ang": 2.105, "bond_order": 0.5, "charge": -0.94, "hydrogen_bonds_accepted": 1, "angle_from_the_leaving_atom": 95}, {"atoms": "In2–O9", "group": "OH₂", "length_ang": 2.263, "bond_order": 0.3, "charge": -0.77, "hydrogen_bonds_accepted": 0, "angle_from_the_leaving_atom": 92}], "imaginary_modes_counted_as_real_per_cm": ["38i"]}, {"point": "saddle 2", "what": "Between the two ends of its descents, In2–F6 forms and In2–O9 breaks.", "unstable_mode_per_cm": "101i", "that_mode_mostly_changes": ["In2–F6"], "free_energy_at_25_C_kJ_per_mol": {"ωB97M-V": 19.3, "PBE0-D3(BJ)": 39.5, "r²SCAN-D4": 11.2, "LC-ωPBE-D3(BJ)": 21.4, "ωB97M-V in C-PCM": 10.0}, "energy_without_thermal_terms_by_ωB97M-V_kJ_per_mol": -57.8, "centre": "In2", "centre's_charge": 1.45, "centre's_neighbours": [{"atoms": "In2–P5", "group": "PH₃, which leaves", "length_ang": 2.799, "bond_order": 0.41, "charge": 0.2}, {"atoms": "In2–O1", "group": "OH₂", "length_ang": 2.321, "bond_order": 0.27, "charge": -0.75, "hydrogen_bonds_accepted": 0, "angle_from_the_leaving_atom": 150}, {"atoms": "In2–O3", "group": "OH", "length_ang": 2.08, "bond_order": 0.53, "charge": -0.94, "hydrogen_bonds_accepted": 1, "angle_from_the_leaving_atom": 88}, {"atoms": "In2–O4", "group": "OH₂", "length_ang": 2.374, "bond_order": 0.22, "charge": -0.75, "hydrogen_bonds_accepted": 0, "angle_from_the_leaving_atom": 74}, {"atoms": "In2–F6", "group": "F", "length_ang": 2.669, "bond_order": 0.14, "charge": -0.66, "hydrogen_bonds_accepted": 3, "angle_from_the_leaving_atom": 135}, {"atoms": "In2–O8", "group": "OH", "length_ang": 2.071, "bond_order": 0.55, "charge": -0.94, "hydrogen_bonds_accepted": 1, "angle_from_the_leaving_atom": 96}, {"atoms": "In2–O9", "group": "OH₂", "length_ang": 2.416, "bond_order": 0.21, "charge": -0.76, "hydrogen_bonds_accepted": 0, "angle_from_the_leaving_atom": 78}]}, {"point": "intermediate 2", "what": "an intermediate with the bond whole, and a new group other than water on the metal", "molecules": "InH₉PO₄F + 5 H₂O", "free_energy_at_25_C_kJ_per_mol": {"ωB97M-V": -16.2, "PBE0-D3(BJ)": -2.3, "r²SCAN-D4": -25.0, "LC-ωPBE-D3(BJ)": -18.6, "ωB97M-V in C-PCM": -32.1}, "energy_without_thermal_terms_by_ωB97M-V_kJ_per_mol": -92.2, "centre": "In2", "centre's_charge": 1.47, "centre's_neighbours": [{"atoms": "In2–P5", "group": "PH₃, which leaves", "length_ang": 2.746, "bond_order": 0.44, "charge": 0.2}, {"atoms": "In2–O1", "group": "OH₂", "length_ang": 2.277, "bond_order": 0.28, "charge": -0.75, "hydrogen_bonds_accepted": 0, "angle_from_the_leaving_atom": 177}, {"atoms": "In2–O3", "group": "OH", "length_ang": 2.106, "bond_order": 0.49, "charge": -0.94, "hydrogen_bonds_accepted": 1, "angle_from_the_leaving_atom": 90}, {"atoms": "In2–O4", "group": "OH₂", "length_ang": 2.303, "bond_order": 0.27, "charge": -0.76, "hydrogen_bonds_accepted": 0, "angle_from_the_leaving_atom": 90}, {"atoms": "In2–F6", "group": "F", "length_ang": 2.124, "bond_order": 0.37, "charge": -0.69, "hydrogen_bonds_accepted": 1, "angle_from_the_leaving_atom": 93}, {"atoms": "In2–O8", "group": "OH", "length_ang": 2.133, "bond_order": 0.45, "charge": -0.9, "hydrogen_bonds_accepted": 2, "angle_from_the_leaving_atom": 91}]}, {"point": "held point 1", "what": "No lower saddle was found for this part, in which In2–P5 breaks. In its place this is the structure relaxed with In2–P5 held apart, from which DFT falls to the bonded side when it's let go.", "force_left_on_that_bond_eV_per_ang": 0.12, "free_energy_at_25_C_kJ_per_mol": {"ωB97M-V": -11.2, "PBE0-D3(BJ)": 9.6, "r²SCAN-D4": -12.9, "LC-ωPBE-D3(BJ)": -5.8, "ωB97M-V in C-PCM": -23.1}, "energy_without_thermal_terms_by_ωB97M-V_kJ_per_mol": -78.9, "centre": "In2", "centre's_charge": 1.55, "centre's_neighbours": [{"atoms": "In2–P5", "group": "PH₃, which leaves", "length_ang": 3.636, "bond_order": 0.14, "charge": 0.09}, {"atoms": "In2–O1", "group": "OH₂", "length_ang": 2.285, "bond_order": 0.28, "charge": -0.75, "hydrogen_bonds_accepted": 0, "angle_from_the_leaving_atom": 85}, {"atoms": "In2–O3", "group": "OH", "length_ang": 2.066, "bond_order": 0.54, "charge": -0.93, "hydrogen_bonds_accepted": 1, "angle_from_the_leaving_atom": 79}, {"atoms": "In2–O4", "group": "OH₂", "length_ang": 2.21, "bond_order": 0.33, "charge": -0.75, "hydrogen_bonds_accepted": 0, "angle_from_the_leaving_atom": 177}, {"atoms": "In2–F6", "group": "F", "length_ang": 2.123, "bond_order": 0.38, "charge": -0.69, "hydrogen_bonds_accepted": 1, "angle_from_the_leaving_atom": 93}, {"atoms": "In2–O8", "group": "OH", "length_ang": 2.076, "bond_order": 0.54, "charge": -0.94, "hydrogen_bonds_accepted": 1, "angle_from_the_leaving_atom": 74}]}, {"point": "the products' complex", "molecules": "InH₈O₅F + H₃P + 4 H₂O", "free_energy_at_25_C_kJ_per_mol": {"ωB97M-V": -20.8, "PBE0-D3(BJ)": 0.9, "r²SCAN-D4": -23.4, "LC-ωPBE-D3(BJ)": -17.2, "ωB97M-V in C-PCM": -37.5}, "energy_without_thermal_terms_by_ωB97M-V_kJ_per_mol": -88.1, "centre": "In2", "centre's_charge": 1.58, "centre's_neighbours": [{"atoms": "In2–P5", "group": "PH₃, which leaves", "length_ang": 4.575, "bond_order": 0, "charge": 0.07}, {"atoms": "In2–O1", "group": "OH₂", "length_ang": 2.279, "bond_order": 0.28, "charge": -0.76, "hydrogen_bonds_accepted": 0}, {"atoms": "In2–O3", "group": "OH", "length_ang": 2.099, "bond_order": 0.5, "charge": -0.94, "hydrogen_bonds_accepted": 1}, {"atoms": "In2–O4", "group": "OH₂", "length_ang": 2.297, "bond_order": 0.27, "charge": -0.76, "hydrogen_bonds_accepted": 0}, {"atoms": "In2–F6", "group": "F", "length_ang": 2.09, "bond_order": 0.42, "charge": -0.74, "hydrogen_bonds_accepted": 0}, {"atoms": "In2–O8", "group": "OH", "length_ang": 2.125, "bond_order": 0.45, "charge": -0.89, "hydrogen_bonds_accepted": 2}, {"atoms": "In2–O11", "group": "OH₂", "length_ang": 2.313, "bond_order": 0.25, "charge": -0.72, "hydrogen_bonds_accepted": 0}]}], "barrier": {"at_25_C_kJ_per_mol": {"ωB97M-V": 90.4, "PBE0-D3(BJ)": 88.0, "r²SCAN-D4": 77.3, "LC-ωPBE-D3(BJ)": 75.1, "ωB97M-V in C-PCM": 100.7}, "range_over_the_methods_kJ_per_mol": 25.6, "that_range_as_percent_of_ωB97M-V's_barrier": 28, "by_ωB97M-V_it_runs": "from intermediate 3, a side well that is reached more easily than that top, to saddle 1", "its_parts_by_ωB97M-V_kJ_per_mol": {"energy_in_a_vacuum": 113.8, "the_continuum": -21.3, "zero_point_energy": -10.0, "thermal_enthalpy": -4.4, "minus_T_times_entropy": 12.3}, "the_same_rise_by_the_structures'_B3LYP-D4_kJ_per_mol": 84.6}, "rates": [{"celsius": 25, "barrier_by_ωB97M-V_kJ_per_mol": 90.4, "log10_of_the_rate_per_second_with_1_mol_per_L_of_etchant": {"ωB97M-V": -3.0, "PBE0-D3(BJ)": -2.6, "r²SCAN-D4": -0.8, "LC-ωPBE-D3(BJ)": -0.4, "ωB97M-V in C-PCM": -4.9}}, {"celsius": 80, "barrier_by_ωB97M-V_kJ_per_mol": 92.1, "log10_of_the_rate_per_second_with_1_mol_per_L_of_etchant": {"ωB97M-V": -0.8, "PBE0-D3(BJ)": -0.3, "r²SCAN-D4": 1.2, "LC-ωPBE-D3(BJ)": 1.5, "ωB97M-V in C-PCM": -2.3}}], "other_minima": [{"point": "intermediate 3", "what": "an intermediate with the bond whole, and a new group other than water on the metal", "molecules": "InH₇PO₃F + 6 H₂O", "free_energy_at_25_C_kJ_per_mol": {"ωB97M-V": -52.0, "PBE0-D3(BJ)": -48.4, "r²SCAN-D4": -57.0, "LC-ωPBE-D3(BJ)": -48.2, "ωB97M-V in C-PCM": -67.2}, "energy_without_thermal_terms_by_ωB97M-V_kJ_per_mol": -126.3, "centre": "In2", "centre's_charge": 1.35, "centre's_neighbours": [{"atoms": "In2–P5", "group": "PH₂, which leaves", "length_ang": 2.508, "bond_order": 0.92, "charge": -0.26}, {"atoms": "In2–O1", "group": "OH", "length_ang": 2.11, "bond_order": 0.46, "charge": -0.88, "hydrogen_bonds_accepted": 2, "angle_from_the_leaving_atom": 130}, {"atoms": "In2–O3", "group": "OH₂", "length_ang": 2.291, "bond_order": 0.28, "charge": -0.77, "hydrogen_bonds_accepted": 0, "angle_from_the_leaving_atom": 97}, {"atoms": "In2–O4", "group": "OH₂", "length_ang": 2.366, "bond_order": 0.24, "charge": -0.75, "hydrogen_bonds_accepted": 0, "angle_from_the_leaving_atom": 96}, {"atoms": "In2–F6", "group": "F", "length_ang": 2.087, "bond_order": 0.4, "charge": -0.68, "hydrogen_bonds_accepted": 1, "angle_from_the_leaving_atom": 124}]}], "net_reaction": {"about": "That bond's reaction with the neutral reagent, between separate molecules in the continuum with no explicit water, each at 1 mol/L but for water, which is pure. Against eight measured equilibria, ωB97M-V's net reactions are 28 kJ/mol (109%) too favourable for the four in which HF replaces a borate's OH, and 6 (47%) off on average for the rest. Against the NBS tables (Wagman et al., J. Phys. Chem. Ref. Data 11, Suppl. 2, 1982), ωB97M-V in SMD hydrates a lone HF 14 kJ/mol (43%) too weakly, and a water 4 kJ/mol (16%) too strongly, which by itself makes the side with HF too high.", "smiles": "F + [OH][In]([OH])(<-[OH2])[PH2] >> P + [OH][In]([OH])(<-[OH2])[F]", "free_energy_at_25_C_kJ_per_mol": {"ωB97M-V": -19.4, "PBE0-D3(BJ)": -7.4, "r²SCAN-D4": -18.3, "LC-ωPBE-D3(BJ)": -23.5, "CCSD(T)": -17.1, "ωB97M-V in C-PCM": -15.3}, "energy_without_thermal_terms_by_ωB97M-V_kJ_per_mol": -11.1}, "other_saddles_or_held_points": {"about": "These are the structures' own B3LYP-D4 energies, with no thermal terms, above the reactants' complex. None is on the paths above.", "list": [{"between": ["the reactants' complex", "intermediate 3"], "is_a_saddle": true, "energy_kJ_per_mol": 16.5, "changing_bonds_ang": ["In–F 2.72"]}, {"between": ["the reactants' complex", "an intermediate with the bond whole, and a new group other than water on the metal"], "is_a_saddle": true, "energy_kJ_per_mol": 71.6, "changing_bonds_ang": ["In–F 3.10"]}, {"between": ["intermediate 3", "intermediate 2"], "is_a_saddle": true, "energy_kJ_per_mol": 101.4, "changing_bonds_ang": ["P–H 1.69", "O–H 1.48", "O–H 1.05", "O–H 1.25"]}, {"between": ["intermediate 2", "an intermediate with the bond whole, and a new group other than water on the metal"], "is_a_saddle": true, "energy_kJ_per_mol": 118.2, "changing_bonds_ang": ["P–H 1.69", "O–H 1.25"]}, {"between": ["intermediate 3", "an intermediate with the bond broken, and a new group other than water on the metal"], "is_a_saddle": false, "energy_kJ_per_mol": 184.3, "changing_bonds_ang": ["In–P 4.09"]}, {"between": ["the products' complex", "an intermediate with the bond broken, and a new group other than water on the metal"], "is_a_saddle": true, "energy_kJ_per_mol": 187.9, "changing_bonds_ang": ["O–H 1.15", "P–H 1.84"]}]}, "starts_in_the_search": 9656, "series": ["In(OH)₂(H₂O) bound to an element of group V, in which what changes is the group that leaves", "M(OH)₂(H₂O)–PH₂, in which what changes is the element M", "In(OH)₂(H₂O)–PH₂ with each etchant"], "structures_ang": {"the separate cluster": ["O -0.096 2.036 -0.997", "In -0.152 0.070 -0.342", "O -2.199 -0.235 -0.430", "O -0.206 0.541 1.936", "P 1.709 -1.598 -0.503", "H 0.818 2.290 -1.194", "H -2.398 -1.174 -0.298", "H -0.864 1.218 2.169", "H 0.638 0.872 2.288", "H 0.824 -2.685 -0.745", "H 1.926 -1.335 -1.884"], "the reactants' complex": ["O 1.558 0.855 -0.666", "In 0.420 1.135 1.280", "O 1.456 -0.506 2.031", "O -1.419 0.360 0.378", "P 0.516 3.630 1.452", "F -1.809 0.990 -2.037", "O 0.297 2.411 -2.464", "O -1.595 -2.296 0.056", "O 1.024 -2.746 0.750", "O -1.235 -1.470 -2.594", "O -1.016 0.929 3.255", "O 1.397 -1.600 -1.730", "H 1.170 1.467 -1.351", "H 1.259 -0.605 2.975", "H -1.483 -0.638 0.354", "H -1.574 0.656 -0.581", "H 1.905 3.679 1.148", "H 0.719 3.620 2.860", "H -1.538 -2.194 -0.919", "H -0.566 1.920 -2.338", "H 0.141 3.300 -2.111", "H -0.696 -2.597 0.328", "H -1.495 -0.511 -2.478", "H 1.221 -1.923 1.300", "H 1.482 -3.487 1.174", "H 1.320 -2.133 -0.906", "H -1.585 -1.753 -3.451", "H -1.332 0.022 3.398", "H -0.539 1.157 4.070", "H 1.506 -0.062 -1.064", "H 0.492 -1.609 -2.120"], "saddle 1": ["O 0.495 -3.072 0.724", "In -0.217 -1.246 0.045", "O 0.226 0.342 1.349", "O -2.278 -1.547 1.083", "P -1.276 -0.500 -2.129", "F -0.442 2.227 -2.343", "O 2.259 2.040 1.145", "O 3.095 -2.438 0.962", "O 2.102 1.596 -1.564", "O 1.816 -1.017 -1.016", "O -3.515 0.738 0.506", "O -1.317 2.318 0.271", "H 2.167 -2.801 0.980", "H -0.091 0.151 2.244", "H -2.806 -0.705 0.940", "H -2.199 -1.652 2.045", "H -0.860 -1.361 -3.161", "H -2.665 -0.714 -2.105", "H -0.875 1.022 -2.385", "H 1.502 1.403 1.295", "H 1.938 2.896 1.466", "H -0.038 -3.389 1.469", "H 3.655 -3.173 0.670", "H 2.175 1.901 -0.627", "H 1.204 1.873 -1.857", "H 2.004 -0.057 -1.226", "H 2.509 -1.354 -0.401", "H -4.076 1.122 1.197", "H -2.760 1.377 0.393", "H -0.718 1.645 0.689", "H -1.014 2.375 -0.661"], "intermediate 1": ["O -0.586 -1.494 0.933", "In 0.626 0.243 0.121", "O -0.677 1.550 1.166", "O 1.897 0.101 2.043", "P 2.159 2.340 -0.715", "F -2.998 -0.509 -1.264", "O -1.645 -2.776 -1.197", "O 1.860 -1.223 -0.751", "O -0.679 0.365 -1.724", "O 0.449 -1.897 -2.854", "O -2.870 -0.037 1.331", "O 0.441 1.761 3.546", "H -0.882 -2.075 0.175", "H 2.737 -0.857 -0.939", "H 1.452 0.633 2.761", "H 1.965 -0.808 2.375", "H 2.965 2.963 0.256", "H 3.102 2.101 -1.733", "H 1.470 3.450 -1.242", "H 0.949 -2.142 -3.645", "H -2.245 -1.987 -1.280", "H -1.634 0.063 -1.536", "H -3.031 -0.206 0.365", "H -2.181 0.676 1.322", "H -0.334 -0.303 -2.360", "H -0.958 -2.626 -1.881", "H -1.439 -1.108 1.264", "H 1.118 -1.714 -2.123", "H -0.797 2.378 0.678", "H -0.095 1.775 2.697", "H -0.138 1.360 4.212"], "saddle 2": ["O -0.490 -1.398 1.001", "In 0.572 0.363 -0.074", "O -0.375 1.662 1.247", "O 2.169 -0.348 1.532", "P 2.687 2.193 -0.214", "F -1.814 0.123 -1.246", "O -2.438 -2.180 -2.297", "O 1.351 -0.998 -1.426", "O -0.046 1.722 -1.974", "O -0.167 -3.184 -1.031", "O -2.985 -0.280 1.028", "O 1.246 1.404 3.351", "H -0.482 -2.167 0.373", "H 1.314 -0.624 -2.319", "H 1.946 0.192 2.340", "H 2.005 -1.271 1.782", "H 2.522 3.402 -0.920", "H 3.214 2.690 0.996", "H 3.876 1.729 -0.814", "H -2.375 -2.113 -3.261", "H -2.209 -1.273 -1.954", "H -0.201 2.646 -1.721", "H -3.781 -0.825 0.940", "H -1.265 1.325 1.436", "H -0.935 1.274 -1.940", "H -0.985 -2.976 -1.538", "H -1.439 -1.153 1.132", "H 0.455 -2.451 -1.292", "H -2.691 -0.075 0.100", "H 0.545 1.563 2.653", "H 0.775 1.028 4.110"], "intermediate 2": ["O 1.175 0.546 1.159", "In -0.413 0.422 -0.468", "O -1.811 1.324 0.824", "O -1.090 -1.550 0.509", "P -2.357 0.157 -2.389", "F 0.299 2.258 -1.265", "O -1.753 0.822 3.402", "O 0.952 -0.726 -1.639", "O 2.901 2.664 -1.294", "O 3.272 0.007 -0.473", "O 0.276 -3.224 -1.130", "O 0.018 -1.130 2.965", "H 0.970 -0.097 1.880", "H -1.847 2.276 0.649", "H -0.715 -1.589 1.423", "H -0.676 -2.299 0.005", "H -1.975 -0.165 -3.707", "H -3.336 -0.830 -2.159", "H -3.178 1.278 -2.625", "H -1.807 1.042 2.418", "H -2.648 0.546 3.653", "H 3.101 3.324 -0.613", "H 0.903 -0.451 -2.567", "H 2.508 -0.343 -1.007", "H 1.913 2.561 -1.271", "H 3.316 0.951 -0.750", "H 2.048 0.292 0.759", "H -0.263 -3.592 -1.846", "H 0.583 -2.326 -1.458", "H -0.653 -0.472 3.297", "H 0.287 -1.676 3.717"], "held point 1": ["O 1.054 0.255 1.217", "In -0.343 0.707 -0.534", "O -1.645 1.414 0.905", "O -0.947 -1.411 -0.709", "P 0.808 4.134 -0.146", "F -1.574 1.197 -2.192", "O -2.474 -0.645 2.384", "O 1.412 0.838 -1.637", "O -1.788 -1.216 -3.279", "O 2.875 -0.998 -0.433", "O 0.987 -2.935 0.287", "O -0.037 -1.753 2.645", "H 0.675 -0.437 1.823", "H -2.380 1.883 0.481", "H -0.228 -2.055 -0.439", "H -1.221 -1.598 -1.643", "H 0.234 5.256 0.509", "H 1.989 4.115 0.640", "H 1.375 4.881 -1.212", "H -2.218 0.134 1.807", "H -3.066 -1.182 1.837", "H -1.819 -0.261 -3.023", "H 1.203 0.839 -2.583", "H 2.446 -0.334 -1.048", "H -2.709 -1.469 -3.441", "H 3.833 -0.878 -0.506", "H 1.864 -0.162 0.841", "H 0.733 -2.665 1.195", "H 1.757 -2.368 0.063", "H -0.980 -1.431 2.610", "H 0.183 -1.854 3.583"], "the products' complex": ["O 0.992 1.351 1.502", "In -0.540 0.491 0.050", "O -2.063 0.509 1.494", "O -0.047 -1.578 0.916", "P -1.518 0.685 -4.415", "F -1.027 2.366 -0.733", "O -1.539 -0.014 4.012", "O 1.005 0.158 -1.371", "O 0.945 -0.690 3.303", "O 1.585 -2.399 -1.091", "O -1.954 -0.653 -1.379", "O 3.056 1.407 -0.247", "H 1.858 1.423 1.020", "H -2.559 1.338 1.424", "H 0.407 -1.453 1.784", "H 0.601 -2.028 0.315", "H -0.229 1.221 -4.663", "H -1.645 0.020 -5.660", "H -2.235 1.848 -4.792", "H -1.782 0.188 3.052", "H -2.116 -0.747 4.275", "H 1.540 -1.002 4.000", "H 0.738 0.473 -2.247", "H 2.529 -2.488 -0.890", "H 0.063 -0.502 3.728", "H 1.450 -1.432 -1.321", "H 1.131 0.694 2.228", "H -2.886 -0.562 -1.120", "H -1.900 -0.304 -2.299", "H 2.371 0.915 -0.789", "H 3.765 0.766 -0.085"], "intermediate 3": ["O -0.314 -0.589 -0.805", "In -0.757 1.247 0.134", "O 1.481 1.631 0.435", "O -2.995 0.505 0.340", "P -1.325 3.482 -0.851", "F -0.739 0.860 2.185", "O 1.044 -2.243 0.729", "O 1.149 -0.150 -2.988", "O -3.059 -1.997 1.282", "O 2.803 -0.397 1.637", "O -0.799 -1.734 2.749", "O 2.530 1.979 -2.032", "H -1.144 -1.024 -1.053", "H 1.915 1.792 -0.447", "H -3.070 -0.435 0.674", "H -3.448 0.518 -0.518", "H -2.294 2.941 -1.741", "H -0.266 3.412 -1.799", "H -0.125 -2.073 2.120", "H 0.530 -1.660 0.089", "H 1.259 -3.058 0.254", "H 0.592 -0.361 -2.181", "H 1.709 -0.930 -3.123", "H -2.260 -1.982 1.876", "H -3.810 -2.181 1.865", "H 3.688 -0.522 1.264", "H 2.268 -1.163 1.308", "H 1.991 0.893 0.868", "H -0.755 -0.754 2.623", "H 2.144 2.774 -2.432", "H 2.057 1.218 -2.460"]}, "run_times": ["search by a learned potential (OrbMol-v2) plus a model of solvation (31 atoms): 901 s on 32 vCPUs (AMD EPYC).", "convergence of saddles, with the descents to their ends, by B3LYP-D4 in C-PCM water, in PySCF, 15 runs (31 atoms): 345 to 1,382 s each on 16 vCPUs (AMD EPYC, Intel Xeon).", "relaxation of the lowest candidates by B3LYP-D4 in C-PCM water, in PySCF, 8 runs (31 atoms): 360 to 729 s each on 16 vCPUs (AMD EPYC, Intel Xeon).", "search by a learned potential (OrbMol-v2) plus a model of solvation, 5 runs (11 to 31 atoms): 74 to 1,890 s each on 16 vCPUs (AMD EPYC, Intel Xeon).", "vibrations by B3LYP-D4 in C-PCM water, in PySCF, 10 runs (31 atoms): 608 to 1,240 s each on 32 vCPUs (AMD EPYC, Intel Xeon).", "def2-TZVPD single points in PySCF, in four functionals in SMD water, and in ωB97M-V also in C-PCM and a vacuum, 15 runs (31 atoms): 558 to 1,017 s each on 8 vCPUs (AMD EPYC, Intel Xeon).", "relaxation of the lowest candidates by B3LYP-D4 in C-PCM water, in PySCF, 10 runs (2 to 20 atoms): 12 to 297 s each on 4 vCPUs (AMD EPYC, Intel Xeon).", "vibrations by B3LYP-D4 in C-PCM water, in PySCF, 4 runs (2 to 11 atoms): 7 to 165 s each on 4 vCPUs (AMD EPYC).", "vibrations by B3LYP-D4 in C-PCM water, in PySCF (20 atoms): 299 s on 16 vCPUs (Intel Xeon).", "search by a learned potential (OrbMol-v2) plus a model of solvation, 3 runs (2 to 9 atoms): 11 to 129 s each on 4 vCPUs (AMD EPYC).", "def2-TZVPD single points in PySCF, in four functionals in SMD water, and in ωB97M-V also in C-PCM and a vacuum, 5 runs (2 to 20 atoms): 11 to 288 s each on 4 vCPUs (AMD EPYC)."]}